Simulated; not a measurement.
{"reaction": "SiH2Cl2 + HF → SiHFCl2 + H2", "what": "Exchange of H in dichlorosilane (DCS) with HF, in the gas", "about": "Each species is calculated as one uncharged molecule in vacuum, in its lowest form found, whatever its form in a real solid, liquid or vapour. Molecules are chosen to fill series, and some have never been made.", "series": ["Exchange of H in SiH2Z2 with HF, in the gas", "Exchange of H in SiH2Cl2 with a co-reactant, in the gas"], "method": {"program": "Our DFT code, in Gaussian basis sets, with all electrons and scalar relativity (X2C).", "structures": "Shapes, conformers and spins were searched with the learned potential OrbMol-v2. The lowest few of each spin were then relaxed in PBE0-D3(BJ), which also gave the harmonic vibrations. That used x2c-TZVPPall on C and H, and the energies' basis on other atoms.", "energies": "Single points on those structures, each with a search for lower electronic states, in x2c-TZVPPall (quadruple zeta from K on) with added diffuse functions, and with no counterpoise correction. Open shells are unrestricted, and so is a singlet where that lowers it. Each species has the spin that is lowest in ωB97M-V, which is the main method. ωB97M(2) is a double hybrid.", "CCSD(T)": "On restricted Hartree–Fock orbitals, in x2c-TZVPPall, plus MP2's change on going to x2c-QZVPPall with added diffuse functions. Hf to Hg instead have cc-pwCVTZ-PP and cc-pwCVQZ-PP, with core potentials. The valence is correlated, with any shells just under it, and the rest is frozen. It isn't extrapolated to a complete basis.", "ωB97M-V in PySCF": "A repeat in a second code, PySCF, on the same structures, in def2-TZVPPD, which has core potentials beyond Kr and otherwise no relativity.", "thermal_terms": "An ideal gas at 1 bar, of rigid rotors with PBE0-D3(BJ)'s unscaled harmonic vibrations. The entropy of modes under about 100 cm⁻¹ is damped by Grimme's formula. Only one conformer counts, so entropies and free energies of floppy molecules are rough. All the methods share these terms, and the spin–orbit shift.", "charges_and_bond_orders": "Intrinsic charges and spin populations come from our DFT code's own form of intrinsic atomic orbitals, and bond orders are Wiberg–Mayer indices in similar orbitals.", "spin_orbit_coupling": "Only degenerate radicals' first-order lowering is counted, from their PBE0 orbitals, or for a free atom from our DFT code's built-in PBE atom."}, "check_against_measurements": "On 30 measured exchange enthalpies (nearly all the mean, per ligand, of replacing all of a centre's halides, methyls or hydrides with HF or water), ωB97M-V is off by a mean of 5 kJ/mol (11%), and passes the marks that were set beforehand. Its changes between like molecules are 19% off, and 58 of the 58 clear ones have the right sign. The other methods' mean errors are PBE0-D3(BJ) 15% on 32, r²SCAN-D4 10% on 32, ωB97M(2) 9.7%, CCSD(T) 7.6%. Cases that the two ωB97M functionals were probably fitted to don't count for those.", "check_of_the_search": "Of 139 random reactions that were searched again, with 2.5 times the effort and other random starts, 0 of 263 species and 2 of 32 saddles came out over 4 kJ/mol lower. The largest fall in a barrier was 41 kJ/mol (13%). The reaction enthalpies moved by a mean of 0.1 kJ/mol (0.04%). That leaves out 1 whose repeat hadn't ended.", "products_less_reactants": {"enthalpy_at_298_K_kJ_per_mol": {"ωB97M-V": -131.0, "PBE0-D3(BJ)": -120.5, "r²SCAN-D4": -138.0, "ωB97M(2)": -129.9, "CCSD(T)": -131.6, "ωB97M-V in PySCF": -131.4}, "agreement": "The 6 values agree on its sign. They span 18 kJ/mol, or 13% of ωB97M-V's.", "its_parts_kJ_per_mol": {"ωB97M-V electronic energy": -121.2, "spin–orbit shift": 0.0, "PBE0-D3(BJ) zero-point energy": -11.8, "heating to 298 K": 1.9}, "PBE0-D3(BJ)_entropy_at_298_K_J_per_mol_K": -19, "ωB97M-V_Gibbs_energy_at_1_bar_kJ_per_mol": {"298 K": -125, "500 K": -122, "700 K": -120}, "D3(BJ)_dispersion's_part_of_PBE0's_value_kJ_per_mol": -0.5}, "barrier": {"path": "One step, in the reactant's spin, in which one molecule of the co-reactant binds to the centre, and passes a hydrogen to the leaving ligand's donor atom. No other mechanism was searched, and one may be faster. Any complex of the two reactants isn't calculated here. Where a Lewis acid meets a base such as NH3 or H2O, the barrier from their complex can be higher by 100 kJ/mol or more.", "search": "It's the lowest found in 16 tries with the learned potential OrbMol-v2, refined in PBE0-D3(BJ). It was followed downhill to both sides in PBE0-D3(BJ) too.", "check_against_measurements": "This kind of step is unchecked, as the check had no such case. A check on 9 measured activation energies (of β-hydride elimination from alkyls of B, Al and Ga, and of the decay of SiH4, Si2H6 and GeH4) missed its marks, as only 5 gave a saddle in PBE0. With ωB97M-V added for such saddles, 9 of the same cases give one, and ωB97M-V is off by a mean of 10 kJ/mol (6.3%), and most on Si2H6, whose saddle lies under its products. Its changes between like molecules are 83% off, and too few are clear for a verdict.", "from_the_separate_reactants_to_the_saddle_without_tunnelling": {"enthalpy_at_298_K_kJ_per_mol": {"ωB97M-V": 122.5, "PBE0-D3(BJ)": 116.6, "r²SCAN-D4": 104.8, "ωB97M(2)": 130.0, "CCSD(T)": 135.7, "ωB97M-V in PySCF": 122.5}, "agreement": "The 6 values agree on its sign. They span 31 kJ/mol, or 25% of ωB97M-V's.", "its_parts_kJ_per_mol": {"ωB97M-V electronic energy": 128.5, "spin–orbit shift": 0.0, "PBE0-D3(BJ) zero-point energy": -1.1, "heating to 298 K": -4.9}, "PBE0-D3(BJ)_entropy_at_298_K_J_per_mol_K": -130, "ωB97M-V_Gibbs_energy_at_1_bar_kJ_per_mol": {"298 K": 161, "500 K": 188, "700 K": 216}, "D3(BJ)_dispersion's_part_of_PBE0's_value_kJ_per_mol": -4.5}, "saddle_in_PBE0-D3(BJ)": {"imaginary_wavenumber_cm⁻¹": 1087, "breaking": [{"bond": "F–H", "length_Å": 1.198, "order": 0.3}, {"bond": "Si–H", "length_Å": 1.666, "order": 0.43}], "forming": [{"bond": "H–H", "length_Å": 0.981, "order": 0.38}, {"bond": "Si–F", "length_Å": 1.906, "order": 0.31}], "moving_hydrogen's_intrinsic_charge_e": 0.32, "centre's_intrinsic_charge_e": 1.1, "atoms_Å": "Si 0.000 0.000 0.000; H 1.018 -1.202 -0.543; H 0.310 1.350 0.475; Cl 0.046 -1.040 1.800; Cl -1.858 -0.329 -0.743; F 0.736 0.514 -1.681; H 1.090 -0.559 -1.282"}}, "rates": {"method": "Transition-state theory for this one path, with no tunnelling or recrossing, for a free precursor molecule in 100 Pa of the co-reactant. It's capped where the step or its reverse would outrun the collisions of hard spheres 5 Å across. Where the two bind by over about 90 kJ/mol, most of the precursor can be held as their complex, and reacts more slowly than this. It's the forward rate alone, in the high-pressure limit, so a small molecule at a reactor's pressure can be far slower, and a surface far faster. The rates aren't checked against measurements, and an error of 10 kJ/mol changes one 8-fold at 300 °C. The methods share their entropies, whose error can be tenfold too, and isn't in the spread.", "200 °C": {"log10_of_the_rate_per_s": {"ωB97M-V": -10.4, "PBE0-D3(BJ)": -9.8, "r²SCAN-D4": -8.4, "ωB97M(2)": -11.2, "CCSD(T)": -11.9}, "spread_across_methods_in_powers_of_ten": 3.4, "in_ωB97M-V": {"set_by": "the saddle", "ΔH_kJ_per_mol": 122, "log10_of_the_prefactor_of_exp(−ΔH/RT)_per_s": 3.0}}, "300 °C": {"log10_of_the_rate_per_s": {"ωB97M-V": -8.0, "PBE0-D3(BJ)": -7.5, "r²SCAN-D4": -6.4, "ωB97M(2)": -8.7, "CCSD(T)": -9.2}, "spread_across_methods_in_powers_of_ten": 2.8, "in_ωB97M-V": {"set_by": "the saddle", "ΔH_kJ_per_mol": 121, "log10_of_the_prefactor_of_exp(−ΔH/RT)_per_s": 3.1}}, "400 °C": {"log10_of_the_rate_per_s": {"ωB97M-V": -6.3, "PBE0-D3(BJ)": -5.8, "r²SCAN-D4": -4.9, "ωB97M(2)": -6.9, "CCSD(T)": -7.3}, "spread_across_methods_in_powers_of_ten": 2.4, "in_ωB97M-V": {"set_by": "the saddle", "ΔH_kJ_per_mol": 121, "log10_of_the_prefactor_of_exp(−ΔH/RT)_per_s": 3.1}}}, "species": [{"species": "SiH2Cl2", "name": "dichlorosilane (DCS)", "formula": "H2Cl2Si", "spin": "singlet", "starts_relaxed": {"by the learned potential": 16, "by DFT, until clearly higher": 3}, "in_PBE0-D3(BJ)": {"bonds_to_the_centre": [{"ligand": "H", "count": 2, "distances_Å": {"Si–H": 1.474}, "bond_order": 0.9, "relaxed_force_constant_N_per_m": 296, "ligand's_intrinsic_charge_e": -0.12}, {"ligand": "Cl", "count": 2, "distances_Å": {"Si–Cl": 2.041}, "bond_order": 0.91, "relaxed_force_constant_N_per_m": 292, "ligand's_intrinsic_charge_e": -0.32}], "angles_degrees": {"Cl–Si–Cl": [110], "Cl–Si–H": [108, 109], "H–Si–H": [113]}, "centre's_charge_e": {"intrinsic": 0.88, "Bader": 2.83}, "dipole_moment_D": 1.18, "highest_filled_level_eV": -9.12, "orbital_gap_eV": 8.76, "zero_point_energy_kJ_per_mol": 53.5, "entropy_at_298_K_J_per_mol_K": 287, "strongest_harmonic_infrared_bands_[cm⁻¹,km/mol]": [[588, 163], [864, 216], [947, 95], [2267, 59], [2282, 73]], "atoms_Å": "Si 0.000 0.000 0.000; H 1.049 -0.837 -0.610; H 0.405 1.410 0.145; Cl -0.426 -0.746 1.852; Cl -1.660 -0.078 -1.185"}}, {"species": "HF", "name": "hydrogen fluoride", "formula": "HF", "smiles": "F", "spin": "singlet"}, {"species": "SiHFCl2", "name": "dichlorofluorosilane", "formula": "HCl2FSi", "spin": "singlet", "starts_relaxed": {"by the learned potential": 16, "by DFT, until clearly higher": 3}, "in_PBE0-D3(BJ)": {"bonds_to_the_centre": [{"ligand": "H", "count": 1, "distances_Å": {"Si–H": 1.466}, "bond_order": 0.87, "relaxed_force_constant_N_per_m": 308, "ligand's_intrinsic_charge_e": -0.14}, {"ligand": "F", "count": 1, "distances_Å": {"Si–F": 1.581}, "bond_order": 0.66, "relaxed_force_constant_N_per_m": 560, "ligand's_intrinsic_charge_e": -0.55}, {"ligand": "Cl", "count": 2, "distances_Å": {"Si–Cl": 2.024}, "bond_order": 0.93, "relaxed_force_constant_N_per_m": 310, "ligand's_intrinsic_charge_e": -0.3}], "angles_degrees": {"Cl–Si–Cl": [110], "Cl–Si–F": [108], "Cl–Si–H": [110], "F–Si–H": [109]}, "centre's_charge_e": {"intrinsic": 1.3, "Bader": 3.0}, "dipole_moment_D": 1.03, "highest_filled_level_eV": -9.67, "orbital_gap_eV": 9.48, "zero_point_energy_kJ_per_mol": 40.2, "entropy_at_298_K_J_per_mol_K": 312, "strongest_harmonic_infrared_bands_[cm⁻¹,km/mol]": [[531, 46], [611, 159], [811, 212], [923, 170], [2317, 55]], "atoms_Å": "Si 0.000 0.000 0.000; H 0.374 -1.416 -0.046; F 0.037 0.595 -1.464; Cl 1.310 1.038 1.141; Cl -1.878 0.210 0.724"}}, {"species": "H2", "name": "hydrogen", "formula": "H2", "smiles": "[H][H]", "spin": "singlet"}], "run_times": ["search over shapes, conformers and spins, with the learned potential OrbMol-v2, 4 runs (2 to 5 atoms): 10 to 17 s each on 4 vCPUs (AMD EPYC).", "PBE0-D3(BJ) relaxations and vibrations, in our DFT code, 4 runs (2 to 5 atoms): 3 to 58 s each on 4 vCPUs (AMD EPYC).", "single points in four functionals, with PBE0's charges and bond orders, in our DFT code, 5 runs (2 to 7 atoms): 9 to 40 s each on 4 vCPUs (AMD EPYC).", "CCSD(T) in a triple-zeta basis, and MP2 in a quadruple-zeta one, in our DFT code, 3 runs (5 to 7 atoms): 6 to 10 s each on 8 vCPUs (AMD EPYC).", "CCSD(T) in a triple-zeta basis, and MP2 in a quadruple-zeta one, in our DFT code, 2 runs (2 atoms): 3 s each on 4 vCPUs (AMD EPYC).", "search for the saddle point, with the learned potential OrbMol-v2 (7 atoms): 59 s on 4 vCPUs (AMD EPYC).", "PBE0-D3(BJ) saddle search and vibrations, in our DFT code (7 atoms): 96 s on 4 vCPUs (AMD EPYC)."]}